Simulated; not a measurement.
{"formula": "K2NpPuO6", "space_group": "Fm-3m", "property": "relaxed structure and formation energy", "method": {"name": "r²SCAN", "program": "dft", "known_error": "On compounds of Pa to Cm in our tests, with or without rVV10, it missed over 50 measured formation enthalpies by 0.07 to 0.08 eV per atom and 147 volumes by 2.2% on average."}, "notes": ["A learned potential took the relaxation's first steps, and DFT finished it. No distortion of lower symmetry was looked for, except any that an order of spins or orbitals brings, so the crystal may be unstable against one.", "The values with spin–orbit coupling rest on a further run, with no atom moved and the spins started along c. All the others leave it out. With Pa to Cm we haven't tested the coupling's effect on the formation energy against measurement, and it can differ much between functionals and between programs.", "The hull is built from a list of measured and predicted phases of these elements, in the same method. Most of those were relaxed by a learned potential and then loosely by DFT, which in a few left the potential's cell as it was.", "In our tests the cohesive energies of Th to Cm missed by up to 1 eV per atom.", "The density takes Pu's mass number as 244.", "The formation energy is relative to bcc K, α-Np, distorted δ-Pu (not its usual form, antiferromagnetic in r²SCAN, unlike the real metal) and O₂ molecules.", "Our list of phases has no other structure of this formula, so none was compared.", "A partly filled 5f shell has several states in r²SCAN, and a calculation can end in one that is up to 0.1 eV per atom above the lowest, with another gap and another ranking of the magnetic orders.", "The moments on neptunium and plutonium are the spins alone, without the orbital moment, which opposes the spin and is usually as large or larger. The real moments on neptunium and plutonium, and their order, may be quite different, or they may vanish.", "Neptunium and plutonium have no stable isotopes, so this crystal is radioactive.", "With spin–orbit coupling a gap in r²SCAN is usually too narrow, so it needn't be nearer the real one than the gap without.", "r²SCAN can choose the wrong magnetic order, or give one to a crystal that really has none."], "caution": "Some of these results are doubtful; see the notes after them.", "values": {"formation_energy_eV_per_atom": -2.932, "energy_above_hull_meV_per_atom": 48, "cohesive_energy_eV_per_atom": 5.57, "band_gap_eV": 1.08, "gap_is_direct": false, "least_direct_gap_eV": 1.16, "density_g_per_cm3": 6.94, "volume_Å3_per_atom": 15.68, "magnetic_order": "antiferromagnetic", "kind_of_order_is_decided_in_this_method": true, "net_moment_μB_per_formula_unit": 0.0, "formation_energy_with_spin_orbit_eV_per_atom": -2.978, "band_gap_with_spin_orbit_eV": 0.86, "dimensions_of_bonding": 3, "is_polar": false, "nearest_neighbours_Å": {"Np–O": 2.07, "Pu–O": 2.21, "K–O": 3.03}, "neighbours": {"K": "12 O at 3.03 Å [KO₁₂ cuboctahedron]", "Np": "6 O at 2.07 Å [NpO₆ octahedron]", "Pu": "6 O at 2.21 Å [PuO₆ octahedron]", "O": "1 Np at 2.07 Å, 1 Pu at 2.21 Å and 4 K at 3.03 Å"}, "shortest_distances_of_other_pairs_Å": {"K–Np": 3.71, "K–Pu": 3.71}, "lowest_mixture_of_other_formulas": [{"formula": "K2NpO4", "space_group": "I4/mmm", "share_of_atoms": 0.7, "formation_energy_eV_per_atom": -2.722, "structure_is_from": "the Materials Project"}, {"formula": "PuO2", "space_group": "Fm-3m", "share_of_atoms": 0.3, "formation_energy_eV_per_atom": -3.581, "structure_is_from": "the Materials Project"}], "energy_above_that_mixture_meV_per_atom": 48}, "structure": {"cell": {"a": 8.56}, "sites": [["K", "8c", 0.25, 0.25, 0.25], ["Np", "4a", 0, 0, 0], ["Pu", "4b", 0.5, 0.5, 0.5], ["O", "24e", 0.2414, 0, 0]], "relaxed_in": "r²SCAN", "before_relaxation": {"source": "a calculated one from the Alexandria database", "space_group": "Fm-3m", "cell": {"a": 8.586}, "sites": [["K", "8c", 0.25, 0.25, 0.25], ["Np", "4a", 0, 0, 0], ["Pu", "4b", 0.5, 0.5, 0.5], ["O", "24e", 0.2452, 0, 0]]}}, "notes_on_the_results": {"notes": ["Through its 6 O, Np shares corners with 6 Pu. Through its 6 O, Pu shares corners with 6 Np. That count leaves out K.", "Its orbitals stay ordered only under a strain of 1.5%, more than they cause, so that was kept, and its energy is a little above its minimum.", "The starting structure's symmetry leaves electrons in a partly filled degenerate level, so strains that split it were tried too, and led to this state.", "Spin–orbit coupling, which the search of orders leaves out, splits an f shell's levels by itself, so the real crystal may gain nothing by distorting.", "A distortion to a lower symmetry strains the crystal by up to 0.6% and shifts atoms by up to 0.02 Å, which is averaged out in the structure that is given.", "Its gap is called direct or indirect in the zone of the magnetic cell, which is twice as large as the crystal's primitive cell and folds its bands. r²SCAN puts the filled 5f levels of neptunium and plutonium too high and the empty ones too low, so the real gap may be much wider than r²SCAN's, as it was by 1.5 to 2 eV in our tests of three dioxides.", "Spin–orbit coupling changes the gap by at most a third, and on average narrows the direct gaps by under a third of the least one, so the bands are taken not to be inverted by it."]}, "run_times": {"relaxation_and_ground_state": ["The learned potential PET-OMat, first guess at the structure, which DFT may not use (10 atoms): 9 s on 4 vCPUs (AMD EPYC).", "r²SCAN single point, 30 runs (spin-polarised): from 12 s (10 atoms, 4×4×4 k-mesh) to 2.5 min (20 atoms, 32 k-points, light settings) on 4 vCPUs (Intel Xeon), summing to 25 min.", "r²SCAN single point, 19 runs (spin-polarised): from 11 s (10 atoms, 5×5×5 k-mesh, light settings) to 7.1 min (40 atoms, 32 k-points, light settings) on 16 vCPUs (Intel Xeon), summing to 29 min.", "r²SCAN relaxation, 8 runs (spin-polarised): from 21 s (10 atoms, 6×6×6 k-mesh, 5 steps) to 3.8 min (20 atoms, 36 k-points, 15 steps) on 16 vCPUs (Intel Xeon), summing to 11 min.", "r²SCAN relaxation (10 atoms, 5×5×5 k-mesh, spin-polarised, 5 steps): 50 s on 4 vCPUs (Intel Xeon).", "r²SCAN single point with band energies, 3 runs (20 atoms, spin-polarised): from 36 s (24 k-points, bands at 13 k-points) to 2.1 min (108 k-points, bands at 97 k-points) on 16 vCPUs (Intel Xeon), summing to 4.5 min.", "r²SCAN+SOC single point with band energies, 2 runs (20 atoms, 24 k-points): 4.9 min (bands at 13 k-points) and 28 min (with a search for the band edges over many further k-points) on 16 vCPUs (Intel Xeon).", "Together these used 22 vCPU-hours."]}}